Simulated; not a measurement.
{"formula": "MnAl2Si", "space_group": "P6_3/mmc", "property": "magnetic ground state among collinear orders", "method": {"name": "r²SCAN", "program": "dft", "known_error": "On metals of V to Ni other than oxides and halides in our tests, it told rightly whether a magnet has a net moment or is an antiferromagnet in 82 of 96, made strong magnets' net moments 14% too large on average, and gave moments to 13 of 22 that have no magnetic order. Its competing phases and elements may have used one too. Put on one zero, their energies agreed within 0.13 meV per atom in nine of ten, but about one magnetic run in fifty ended in another state."}, "notes": ["The moments are spins alone, and a site's is that within a sphere whose radius is about 0.4 of its atom's shortest bond.", "r²SCAN can give a metal moments that are too large, or that the real one lacks, and can choose the wrong order."], "caution": "Some of these results are doubtful; see the notes after them.", "structure": {"cell": {"a": 3.983, "c": 7.944}, "sites": [["Mn", "2c", "1/3", "2/3", 0.25], ["Al", "4f", "1/3", "2/3", 0.5798], ["Si", "2b", 0, 0, 0.25]], "relaxed_in": "r²SCAN", "starting_structure": "a calculated one from the Alexandria database"}, "values": {"magnetic_order": "antiferromagnetic", "kind_of_order_is_decided_in_this_method": true, "net_moment_μB_per_formula_unit": 0.0, "site_moments_μB": {"Mn": [0.8, -0.8]}}, "ground_state": {"method": "r²SCAN", "program": "dft", "energy_above_hull_meV_per_atom": 58}, "notes_on_the_results": {"notes": ["Spins are opposed in 2/3 of the Mn–Mn pairs at 3.98 Å and in 2/3 at 4.59 Å. The spins form alternating (110) layers, 2.0 Å apart.", "This is the lowest state found from eight collinear starts. With the two compared states relaxed and with the full k-points, this state lies 11.5 meV per Mn below the state without moments.", "In its magnetic order, a distortion strains the crystal by up to 0.6%, which is averaged out in the structure that is given."]}}